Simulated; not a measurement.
{"formula": "Y2Sc3Pd2", "space_group": "C2/m", "property": "plasma frequency and Fermi velocity", "method": {"name": "r²SCAN", "program": "The DFT code and BoltzTraP2 26.3.1", "known_error": "In our tests on 28 metals, its plasma frequencies missed the measured ones by 13% in the median and were mostly too high, most of all in the magnets Fe and FeSn, at 1.7 and 2.6 times the measured."}, "notes": ["BoltzTraP2 interpolated the bands from 908 irreducible k-points. The sums over the Fermi surface are at 300 K, without spin–orbit coupling. The plasma frequency is Drude's, unscreened. All electrons are taken to have one mean free path λ, which isn't calculated. Correlations that make electrons heavier are left out.", "These are the figures of the magnetic order that is given, and can change much with that order.", "The remaining notes are on the crystal's structure and ground state.", "r²SCAN can give a metal moments that are too large, or that the real one lacks, and can choose the wrong order."], "values": {"plasma_frequency_eV": 1.92, "rms_fermi_velocity_1e5_m_per_s": 1.9, "resistivity_times_mean_free_path_1e-16_ohm_m2": 28.5, "lowest_plasma_frequency_eV": 1.28, "highest_plasma_frequency_eV": 2.59, "resistivity_times_mean_free_path_along_best_axis_1e-16_ohm_m2": 16.9, "resistivity_times_mean_free_path_along_worst_axis_1e-16_ohm_m2": 49.8, "spin_polarisation_of_current_percent": 5}, "structure": {"cell": {"a": 11.865, "b": 3.611, "c": 8.67, "beta": 116.84}, "sites": [["Y", "4i", 0.35, 0, 0.2006], ["Sc", "2a", 0, 0, 0], ["Sc", "4i", 0.119, 0, 0.4394], ["Pd", "4i", 0.338, 0, 0.7672]], "relaxed_in": "r²SCAN", "starting_structure": "a calculated one from the Alexandria database"}, "ground_state": {"method": "r²SCAN", "program": "dft", "energy_above_hull_meV_per_atom": 35, "magnetic_order": "ferromagnetic"}, "notes_on_the_results": {"notes": ["The plasma frequency is 2.59 eV along b, 1.64 at 7° from the normal to the ab plane and 1.28 at 7° from a, with a root mean square of 1.92.", "The resistivity times λ is 16.9 × 10⁻¹⁶ Ω m² along b, 38.3 at 5° from the normal to the ab plane and 49.8 at 5° from a, with a harmonic mean of 28.5.", "The mean plasma frequency is 1.39 eV for the majority spin and 1.32 eV for the minority spin, which add in squares. In these sums the two spins have 0.63 and 0.29 states per eV and atom, with root-mean-square velocities of 1.67 and 2.33 × 10⁵ m/s. With one relaxation time, the current's spin polarisation is 5%, in favour of the majority spin."]}, "run_times": {"this_property": ["r²SCAN single point with band energies, 6 runs (7 atoms, 540 k-points, spin-polarised): from 24 s (bands at 124 k-points) to 36 s (bands at 454 k-points) on 16 vCPUs (AMD EPYC), summing to 3.0 min.", "BoltzTraP2, band interpolation and Boltzmann transport, 3 runs (7 atoms): from 4 s (13 bands, 124 irreducible k-points) to 7 s (14 bands, 908 irreducible k-points) on 4 vCPUs (Intel Xeon), summing to 16 s.", "Together these used 49 vCPU-minutes."]}}